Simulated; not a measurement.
{"formula": "Y2MgPd3Al4", "space_group": "P-4m2", "property": "relaxed structure and formation energy", "method": {"name": "r²SCAN", "program": "dft", "known_error": "On alloys and other crystals with few anions or none in our tests, it missed measured formation enthalpies by 0.05 eV per atom and volumes by 1.5% on average. Its competing phases and elements may have used any of our builds. Put on one zero, their energies agreed within 0.13 meV per atom in nine of ten, but about one magnetic run in fifty ended in another state."}, "notes": ["A learned potential took the relaxation's first steps, and DFT finished it. No distortion of lower symmetry was looked for, except any that an order of spins or orbitals brings, so the crystal may be unstable against one.", "The hull is built from a list of measured and predicted phases of these elements, in the same method. Most of those were relaxed by a learned potential and then loosely by DFT, which in a few left the potential's cell as it was.", "In our tests the cohesive energies of 22 transition metals missed by 0.4 eV per atom on average, and a compound carries its elements' errors in proportion.", "The states at the Fermi level are averaged over about 0.1 eV.", "A label such as Pd1 counts that element's sites, in the structure's order.", "The formation energy is relative to hcp Y (ferromagnetic in r²SCAN, unlike the real metal; the moments lower that metal by about 40 meV per Y atom), hcp Mg, fcc Pd (ferromagnetic in r²SCAN, unlike the real metal; the moments lower that metal by about 10 meV per Pd atom) and fcc Al.", "Our list of phases has no other structure of this formula, so none was compared."], "structure": {"cell": {"a": 4.132, "c": 11.175}, "sites": [["Y", "2g", 0, 0.5, 0.264], ["Mg", "1a", 0, 0, 0], ["Pd", "1b", 0.5, 0.5, 0], ["Pd", "2g", 0, 0.5, 0.6296], ["Al", "1c", 0.5, 0.5, 0.5], ["Al", "1d", 0, 0, 0.5], ["Al", "2g", 0, 0.5, 0.8493]], "relaxed_in": "r²SCAN", "before_relaxation": {"source": "a calculated one from the Alexandria database", "space_group": "P-4m2", "cell": {"a": 4.151, "c": 11.23}, "sites": [["Y", "2g", 0, 0.5, 0.2633], ["Mg", "1a", 0, 0, 0], ["Pd", "1b", 0.5, 0.5, 0], ["Pd", "2g", 0, 0.5, 0.63], ["Al", "1c", 0.5, 0.5, 0.5], ["Al", "1d", 0, 0, 0.5], ["Al", "2g", 0, 0.5, 0.85]]}}, "values": {"formation_energy_eV_per_atom": -0.736, "energy_above_hull_meV_per_atom": 92, "cohesive_energy_eV_per_atom": 4.4, "band_gap_eV": 0.0, "states_at_fermi_level_per_eV_per_atom": 0.63, "unenhanced_sommerfeld_coefficient_mJ_per_K2_per_mol_of_atoms": 1.48, "density_g_per_cm3": 5.48, "volume_Å3_per_atom": 19.08, "magnetic_order": "none", "dimensions_of_bonding": 3, "is_polar": false, "nearest_neighbours_Å": {"Pd–Al": 2.45, "Mg–Al": 2.67, "Y–Pd": 3.15}, "neighbours": {"Y": "6 Pd (4 at 3.15 and 2 at 3.60 Å), 8 Al (4 at 3.18 and 4 at 3.35 Å) and 2 Mg at 3.60 Å", "Mg": "4 Al at 2.67 Å, 4 Pd at 2.92 Å and 4 Y at 3.60 Å", "Pd1": "4 Al at 2.67 Å, 4 Mg at 2.92 Å and 4 Y at 3.60 Å", "Pd2": "5 Al (1 at 2.45 and 4 at 2.52 Å) and 4 Y at 3.15 Å", "Al1 and Al2": "4 Pd at 2.52 Å, 4 Al at 2.92 Å and 4 Y at 3.35 Å [distorted cuboctahedron]", "Al3": "3 Pd (1 at 2.45 and 2 at 2.67 Å), 2 Mg at 2.67 Å and 4 Y at 3.18 Å"}, "lowest_mixture_of_other_formulas": [{"formula": "YPdAl2", "space_group": "Cmcm", "share_of_atoms": 0.4, "formation_energy_eV_per_atom": -0.837, "structure_is_by_analogy": true}, {"formula": "Mg3Pd2Al", "space_group": "Fd-3m", "share_of_atoms": 0.2, "formation_energy_eV_per_atom": -0.647, "structure_is_by_analogy": true}, {"formula": "YPdAl", "space_group": "Pnma", "share_of_atoms": 0.2, "formation_energy_eV_per_atom": -0.916, "structure_is_from": "the Materials Project"}, {"formula": "YPd2Al3", "space_group": "P6/mmm", "share_of_atoms": 0.2, "formation_energy_eV_per_atom": -0.902, "structure_is_by_analogy": true}], "energy_above_that_mixture_meV_per_atom": 92}, "notes_on_the_results": {"notes": ["No lower state came from starting with parallel or opposed spins."]}, "run_times": {"relaxation_and_ground_state": ["The learned potential PET-MAD, first guess at the structure, which DFT may not use (10 atoms): 11 s on 4 vCPUs (AMD EPYC).", "r²SCAN single point, 8 runs (10 atoms): from 7 s (216 k-points, light settings) to 24 s (432 k-points) on 4 vCPUs (AMD EPYC), summing to 1.9 min.", "r²SCAN single point, 4 runs (20 atoms, spin-polarised, light settings): from 11 s (98 k-points) to 23 s (108 k-points) on 16 vCPUs (AMD EPYC), summing to 66 s.", "r²SCAN relaxation (10 atoms, 196 k-points, 5 steps): 30 s on 4 vCPUs (AMD EPYC).", "r²SCAN single point with band energies (10 atoms, 256 k-points, bands at 115 k-points): 9 s on 16 vCPUs (AMD EPYC).", "Together these used 30 vCPU-minutes."]}}